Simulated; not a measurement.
{"formula": "Ti2Cu4GaAl", "space_group": "P4/mmm", "property": "orbital make-up of the electronic states", "method": {"name": "r²SCAN, with Löwdin's projections of the states", "program": "our DFT code", "known_error": "In our tests on 61 crystals, our DFT code and VASP agreed within 0.05 eV on a centre and 1 point on a share nine times in ten, but another choice of orbitals often changes a share by 10 to 60% of itself, and typically moves a centre by 0.1 eV, or by 0.3 for an early metal's d and 0.7 for a metal's p."}, "notes": ["Our DFT code projects the states on free atoms' orbitals, made orthogonal by Löwdin's method, and our own script averages over energy, so counts and shares are approximate.", "A shell's centre is the mean energy of the middle 80% of its filled states, over all its element's atoms, and its marks are the means around their 10% and 90% points. Its count includes its share of the bonds, so a formally empty shell has one too.", "Energies are from the Fermi level, and states are counted down to −12 eV, or −17 for Ti 3d, Ga 4s, Ga 4p and Al 3p. A shell may have gaps between its marks, so its centre is a mean and needn't be a level. Weight in a distant band can pull a mark far out, and the centre too.", "Densities of states are of both spins, and are converged to about 5%, except beside narrow peaks and in dips. Those at the Fermi level are averaged over about 0.1 eV, so beside a steep edge they take in its tail.", "The rest of the states lies in shells that aren't named, such as most elements' outer s, or in no orbital, as between the atoms. Most metals' empty p shells aren't projected on, so their neighbours' counts and shares take in part of that weight."], "values": {"filled_shells": {"Ti 3d": {"electrons_per_atom": 3.1, "centre_eV": -2.38, "lower_mark_eV": -5.5, "upper_mark_eV": -0.4}, "Cu 3d": {"electrons_per_atom": 9.7, "centre_eV": -4.02, "lower_mark_eV": -4.9, "upper_mark_eV": -2.9}, "Ga 4s": {"electrons_per_atom": 1.2, "centre_eV": -7.78, "lower_mark_eV": -9.7, "upper_mark_eV": -3.1}, "Ga 4p": {"electrons_per_atom": 3.0, "centre_eV": -3.79, "lower_mark_eV": -6.7, "upper_mark_eV": -1.2}, "Al 3p": {"electrons_per_atom": 2.9, "centre_eV": -3.72, "lower_mark_eV": -6.6, "upper_mark_eV": -1.1}}, "states_at_the_fermi_level_per_eV_per_atom": 0.39, "mean_states_per_eV_per_atom_in_ranges_from_the_fermi_level": {"−1.5 to 0 eV": 0.41, "−0.3 to 0 eV": 0.32, "0 to 0.3 eV": 0.51, "0 to 1.5 eV": 0.86}, "shares_at_the_fermi_level_percent": {"Ti 3d": 66, "Cu 3d": 11, "Ga 4p": 6, "Al 3p": 5, "the rest": 12}, "states_at_the_fermi_level_per_eV_per_atom_of_its_element": {"Ti 3d": 1.04, "Cu 3d": 0.09, "Ga 4s": 0.008, "Ga 4p": 0.17, "Al 3p": 0.16}}, "structure": {"cell": {"a": 4.221, "c": 5.976}, "sites": [["Ti", "1a", 0, 0, 0], ["Ti", "1d", 0.5, 0.5, 0.5], ["Cu", "4i", 0, 0.5, 0.2488], ["Ga", "1b", 0, 0, 0.5], ["Al", "1c", 0.5, 0.5, 0]], "relaxed_in": "r²SCAN", "starting_structure": "a calculated one from the Open Quantum Materials Database"}, "ground_state": {"method": "r²SCAN", "program": "our DFT code", "energy_above_hull_meV_per_atom": 9, "magnetic_order": "none"}, "notes_on_the_results": {"notes": ["Within 1.5 eV of the Fermi level the density of states, per eV and atom and averaged over about 0.1 eV, is highest (1.68) at +1.00 eV. It stays above half of that from +0.58 to +1.18 eV. Within 1.5 eV of the Fermi level it is lowest (0.25) at −0.45 eV."]}, "run_times": {"this_property": ["Our DFT code, r²SCAN single point with density of states (8 atoms, 486 k-points, 2,816-point k-mesh for the density of states): 12 s on 16 vCPUs (AMD EPYC)."]}}